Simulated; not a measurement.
{"formula": "Cu2ZnSiSe2S2", "space_group": "C2", "property": "Raman spectrum", "method": {"name": "harmonic modes at Γ, from force constants, Born charges and Raman tensors by perturbation theory in r²SCAN, with Placzek's formula for a powder's areas at 532 nm and 300 K, off resonance", "program": "The DFT code, with our own scripts for the modes, their symmetries and their areas", "known_error": "In our tests on 40 insulators, half of 110 measured Raman lines were met within 1.4%, and nine in ten within 7%; the line of largest area was the one that is measured strongest in 8 of 10 crystals (whose spectra we took from memory), and no efficiency was set against a measured one."}, "notes": ["Strongest means of largest area. Widths aren't calculated, and a narrow line may stand taller.", "Only a few kinds of bond are examined in naming a mode's motion, so it may also stretch others.", "Copper's filled 3d levels lie too high in r²SCAN, which often makes the gap far too narrow, so the electrons' response may be several times too large.", "Stability away from Γ wasn't calculated.", "The remaining notes are on the crystal's structure and ground state.", "r²SCAN puts Cu's and Ag's filled d levels too high, so such a compound's gap is typically 0.6 to 1.1 eV too narrow, and can close."], "caution": "Some of these results are doubtful; see the notes after them.", "values": {"lines_allowed_by_symmetry": 21, "strongest_line_cm-1": 310, "strongest_line_percent_of_area": 26, "strongest_line_efficiency_1e-9_per_cm_per_sr": 1900, "total_efficiency_1e-9_per_cm_per_sr": 7500, "lines": [{"frequency_cm-1": 73, "symmetry": "A", "area_percent_of_strongest": "<1", "kinetic_energy_and_motion": "Cu 39%, Zn 29%, Se 26%"}, {"frequency_cm-1": 74, "symmetry": "B", "area_percent_of_strongest": "<1", "kinetic_energy_and_motion": "Cu 35%, Zn 33%, Se 22%"}, {"frequency_cm-1": 86, "symmetry": "A", "area_percent_of_strongest": 5, "kinetic_energy_and_motion": "Cu 80%"}, {"frequency_cm-1": 107, "symmetry": "B", "area_percent_of_strongest": 3, "kinetic_energy_and_motion": "Cu 59%, Se 17%, Zn 16%"}, {"frequency_cm-1": 110, "symmetry": "A", "area_percent_of_strongest": 2, "kinetic_energy_and_motion": "Cu 75%"}, {"frequency_cm-1": 115, "symmetry": "B", "area_percent_of_strongest": "<1", "kinetic_energy_and_motion": "Zn 48%, Cu 26%"}, {"frequency_cm-1": 154, "symmetry": "B", "area_percent_of_strongest": 2, "kinetic_energy_and_motion": "Cu 57%, Se 34%"}, {"frequency_cm-1": 173, "symmetry": "A", "area_percent_of_strongest": 7, "kinetic_energy_and_motion": "Se 35%, Cu 31%, Zn 27%"}, {"frequency_cm-1": 184, "symmetry": "B", "area_percent_of_strongest": 18, "kinetic_energy_and_motion": "Se 41%, Cu 34%, Zn 18%"}, {"frequency_cm-1": 198, "symmetry": "A", "area_percent_of_strongest": 30, "kinetic_energy_and_motion": "Se 77%"}, {"frequency_cm-1": 198, "symmetry": "B", "area_percent_of_strongest": 22, "kinetic_energy_and_motion": "Se 57%, Zn 25%"}, {"frequency_cm-1": 202, "symmetry": "A", "area_percent_of_strongest": 39, "kinetic_energy_and_motion": "Se 70%, Cu 19%"}, {"frequency_cm-1": 230, "symmetry": "B", "area_percent_of_strongest": 4, "kinetic_energy_and_motion": "Se 31%, S 30%"}, {"frequency_cm-1": 277, "symmetry": "B", "area_percent_of_strongest": 40, "kinetic_energy_and_motion": "S 88%; stretches Cu–S"}, {"frequency_cm-1": 280, "symmetry": "A", "area_percent_of_strongest": 61, "kinetic_energy_and_motion": "S 61%, Se 23%"}, {"frequency_cm-1": 297, "symmetry": "B", "area_percent_of_strongest": 6, "kinetic_energy_and_motion": "S 77%"}, {"frequency_cm-1": 301, "symmetry": "A", "area_percent_of_strongest": 41, "kinetic_energy_and_motion": "S 83%; stretches Cu–S"}, {"frequency_cm-1": 310, "symmetry": "A", "area_percent_of_strongest": 100, "kinetic_energy_and_motion": "S 78%; stretches Cu–S"}, {"frequency_cm-1": 403, "symmetry": "B", "area_percent_of_strongest": "<1", "kinetic_energy_and_motion": "Si 82%"}, {"frequency_cm-1": 437, "symmetry": "A", "area_percent_of_strongest": 7, "kinetic_energy_and_motion": "Si 59%, S 39%; stretches Si–S"}, {"frequency_cm-1": 479, "symmetry": "B", "area_percent_of_strongest": "<1", "kinetic_energy_and_motion": "Si 62%, S 37%; stretches Si–S"}], "optical_modes_by_where_symmetry_allows_them": {"Raman and infrared": "10A + 11B"}, "mean_electronic_permittivity": 7.48}, "structure": {"cell": {"a": 12.006, "b": 5.363, "c": 5.373, "beta": 116.04}, "sites": [["Cu", "4c", 0.2502, 0, 0.2811], ["Zn", "2a", 0, 0.4911, 0], ["Si", "2b", 0, 0.0148, 0.5], ["Se", "4c", 0.1277, 0.7682, 0.8631], ["S", "4c", 0.1204, 0.2381, 0.3859]], "relaxed_in": "r²SCAN", "starting_structure": "a calculated one from the Open Quantum Materials Database"}, "ground_state": {"method": "r²SCAN", "program": "dft", "energy_above_hull_meV_per_atom": 10, "magnetic_order": "none"}, "notes_on_the_results": {"notes": ["In the vibration at 310 cm⁻¹, with the largest move of an atom taken as 0.1 Å, the first-order changes of length include +0.02 Å for Si–S (2.16 Å long), −0.12 to +0.03 Å for Cu–S (2.27 Å long), +0.04 Å for Si–Se (2.30 Å long) and +0.03 Å for Zn–S (2.37 Å long).", "With a least direct gap of only 1.24 eV in r²SCAN, the Raman strengths are rough, and in our test a gap of 1.2 eV gave ZnO the wrong strongest line. They grow fast as a gap narrows, so any error in the gap shows in them, and a laser of 2.33 eV that is near the real gap, or above it, gives other strengths, by resonance.", "Polar modes are given at their transverse frequencies, with only the Raman area that is scattered within about 15 cm⁻¹ of those. Their longitudinal and oblique waves scatter at other frequencies, up to 502 cm⁻¹, and are left out of the lines, the total and the shares."]}, "run_times": {"this_property": ["r²SCAN DFPT Γ-point phonons, permittivity and Born charges with their ground state (8 atoms, 128 k-points, further k-points of its own for the field's response): 6 s on one H100 GPU.", "r²SCAN DFPT Raman tensors and χ⁽²⁾ with their ground state (8 atoms, 5×5×5 k-mesh, 9×9×9 k-mesh for the density and further k-points of its own for the field's response): 16 min on 16 vCPUs (AMD EPYC).", "Together these used 4.3 vCPU-hours and 6 s of an H100."]}}